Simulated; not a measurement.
{"formula": "Ba3LaFe2O9", "space_group": "P-3m1", "property": "magnetocrystalline anisotropy and orbital moments", "method": {"name": "r²SCAN with spin–orbit coupling, by second variation with a local stand-in for r²SCAN's exchange–correlation kernel in the spins' response", "program": "dft", "known_error": "On 20 ferromagnetic metals in our tests, given their measured structures and orders, it had the measured easy direction for 15 and the anisotropy constant within a factor of two for 10, but another order can reverse its sign."}, "notes": ["The finest k-mesh has 1,920 points, with 122 empty bands and a smearing of 0.1 eV.", "An element's sites are numbered as they come in the structure.", "The remaining notes are on the crystal's structure and ground state.", "r²SCAN+U can choose the wrong magnetic order, or give one to a crystal that really has none."], "caution": "The crystal's structure or ground state is in some doubt; see the notes after the results.", "values": {"anisotropy_constant_MJ_per_m3": null}, "structure": {"cell": {"a": 5.804, "c": 7.287}, "sites": [["Ba", "1a", 0, 0, 0], ["Ba", "2d", "1/3", "2/3", 0.3051], ["La", "1b", 0, 0, 0.5], ["Fe", "2d", "1/3", "2/3", 0.8418], ["O", "3e", 0.5, 0, 0], ["O", "6i", 0.181, 0.819, 0.6952]], "relaxed_in": "r²SCAN+U (U = 2.5 eV on Fe)", "starting_structure": "a calculated one from the Alexandria database"}, "ground_state": {"method": "r²SCAN+U", "program": "dft", "energy_above_hull_meV_per_atom": 76, "magnetic_order": "ferromagnetic"}, "notes_on_the_results": {"notes": ["None of the figures below is given as a value, since it is an oxide or a halide that comes out as a metal, which is often false and then spoils the anisotropy.", "Spin–orbit coupling is added to the collinear state by second variation. In r²SCAN the spin moments within atomic spheres are Fe 2.93, O1 0.05, O2 0.05 μB. This calculation leaves out the U, so its moments and gap differ from the ground state's. The net spin moment gives μ₀M = 0.38 T.", "The spins come out lying in the plane at right angles to c. Along c they cost 0.0251 meV per magnetic atom more, so K = −0.0379 MJ/m³, to within about 0.0098 from the k-points and their smearing.", "Orbital moments within atomic spheres, in second variation, with the spins along c and then along a, and positive where parallel to the atom's spin: La 0.003 and 0.004; Fe 0.004 and 0.004; O2 0.002 and 0.002 μB.", "The remaining notes are on the crystal's structure and ground state.", "The Fe ions lie on a symmetry axis and, by a rough count from the net moment, may have their d level partly filled, and no run started from a Jahn–Teller distortion that alternates from ion to ion. So r²SCAN+U could have missed a gap that needs such a distortion, or an order of the orbitals or charges.", "The crystal comes out as a metal with its U, which suits insulators: a U favours moments, and an order of charges or orbitals that would open a gap can be missed."]}, "run_times": {"this_property": ["r²SCAN single point with force-theorem magnetic anisotropy, 2 runs (15 atoms, 240 k-points, spin-polarised): 30 s and 89 s (1,920-point k-mesh for the non-self-consistent bands) on 16 vCPUs (AMD EPYC).", "pymatgen, Ewald sums of magnetic dipoles: 1 s on 4 vCPUs (AMD EPYC).", "Together these used 32 vCPU-minutes."]}}